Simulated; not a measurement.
{"conductor": "NiAl (CsCl type)", "boundary": "Σ3 (111)[1-10] symmetric tilt boundary", "disorientation_deg": 60.0, "guest": "Ta in place of Ni", "series": ["The resistance that guests add to the Σ3 (111)[1-10] symmetric tilt boundary of NiAl (CsCl type)", "The resistance that Ta adds to conductors' grain boundaries"], "method": "Landauer transmission at zero bias between two semi-infinite perfect crystals, from plane-wave PAW DFT in our DFT code, in r²SCAN, PBEsol and LAK (the meta-GGA of Lebeda, Aschebrock and Kümmel), all on one structure. The junction's potential comes from a slab of 60 atoms, with about 15 Å or more of each crystal, k-points that span 38 Å or more, a Gaussian smearing of 0.1 eV and no search for lower electronic states. Each crystal's potential comes from a bulk run of its own. The plane waves fade out smoothly around 480 eV in r²SCAN, 360 eV in PBEsol and 570 eV in LAK. The conductance per area, G, is averaged over the electrons' energies at 300 K, with the atoms at rest, and is summed over 829 inequivalent k-points in r²SCAN, which the program refined. With G₁ and G₂ the perfect crystals' ballistic conductances, the specific resistance is 1/G − (1/G₁ + 1/G₂)/2, a formula that takes the arriving electrons' directions to be randomised. 1 fΩ m² is 10⁻¹⁵ Ω m². Those sizes and methods are of the cell with 7.04 guests per nm². The clean boundary has the same cutoffs, in its own repeat.", "structure_found_by": "The clean boundary is flat, ordered and at 0 K. 665 trials on interatomic potentials, ranked by the learned potential PET-MAD, proposed its forms, at the crystal's own composition. r²SCAN relaxed the best in a periodic bicrystal, whose boundaries are about 14 Å apart, and this is the lowest that ended soundly, or the simplest that ties with it. It was then set between two perfect crystals at r²SCAN's lattice, which were held at the offset of that bicrystal's grains, and r²SCAN relaxed the 21 Å between them again, in a slab with about 7 Å or more of each. At 1.76 guests per nm², a learned potential proposed the guest's sites, r²SCAN relaxed 2 of them, and the lowest sound one was taken. Each denser cell starts from that site in a smaller repeat, with no new search, so it needn't be the lowest form at its coverage, and whether it would form wasn't calculated. Every cell was relaxed as a bicrystal with guests at one of its two boundaries, whose grains could part and slide, and then between perfect crystals as the clean one was. The guests are an ordered array, and not a random one. The dilute guest had no moment over 0.1 μB, so no cell has spin.", "tests": "On 15 ordered grain boundaries in 11 conductors, 25 Å of each crystal in the slab changed the resistance by at most 0.5%. Relaxing a region about 10 Å thicker around each of those boundaries changed its resistance by at most 2%. As a second code, SIESTA with TBtrans repeated 200 of our smaller ordered boundaries in PBEsol, on the same structures and by the same formula. Of those, 95 had a guest, and 183 were drawn at random. It gave no result on 2 more. Our DFT code's whole resistance differed from SIESTA's by a median 1.3%, and by at most 20%. In seven null tests, in which the guest was the host's own atom in a shaken supercell, the resistance came within 1.5% of the clean boundary's, and our margin for a real change is twice that. Without the refined run, what the guests add in the main method moved by a median 0.2% of the clean boundary's resistance, and by at most 3%, in 51 cells of 19 cases. A null test at copper's coherent twin was then 3.6% off, so without that run the margin is 7% at a boundary that reflects under a tenth.", "lab_check": "We found no usable measurement of what a known amount of an impurity adds to a boundary's resistance. On elemental metals' clean boundaries this method missed its lab check, as in earlier studies, since real polycrystals resisted up to several times as much.", "the_dilute_site": {"about": "In r²SCAN, PBEsol and RPBE, on r²SCAN's structures, scaled to each method's lattice, at a fixed length and at 0 K. A negative energy favours the boundary over the guest's lowest such site in the bulk. That form was also relaxed in a larger cell, of 432 sites, and these energies count from there. In 20 tests, twice the area moved such an energy by about 0.04 eV on average (3 to 6% of the mean size), and by 0.2 eV at most. The lab check above isn't of these energies.", "sort": "in place of Ni", "distance_from_the_boundary's_plane_A": 2.53}, "by_coverage": [{"guests_per_nm2": 1.76, "guests'_spacing_along_their_rows_and_between_those_A": [8.1, 7.0], "doubts": ["Some of these results are doubtful; see the notes after them."], "results": {"r²SCAN": {"specific_resistance_fOhm_m2": 1.45, "conductance_per_fOhm_m2": 0.4216, "perfect_crystal's_ballistic_conductance_per_fOhm_m2": 1.08, "percent_of_channels_reflected": 60.9, "program's_estimate_of_the_k_sum's_error_in_the_conductance_percent": 0.8}, "PBEsol": {"specific_resistance_fOhm_m2": 1.4, "conductance_per_fOhm_m2": 0.4299, "perfect_crystal's_ballistic_conductance_per_fOhm_m2": 1.08, "percent_of_channels_reflected": 60.3, "program's_estimate_of_the_k_sum's_error_in_the_conductance_percent": 0.8}, "LAK": {"specific_resistance_fOhm_m2": 1.48, "conductance_per_fOhm_m2": 0.4148, "perfect_crystal's_ballistic_conductance_per_fOhm_m2": 1.08, "percent_of_channels_reflected": 61.5, "program's_estimate_of_the_k_sum's_error_in_the_conductance_percent": 0.7}}, "clean_boundary's_specific_resistance_fOhm_m2": {"r²SCAN": 0.7, "PBEsol": 0.679, "LAK": 0.718}, "added_resistance_fOhm_m2": {"r²SCAN": 0.746, "PBEsol": 0.724, "LAK": 0.764}, "added_as_percent_of_the_clean": {"r²SCAN": 107, "PBEsol": 107, "LAK": 106}, "agreement": "All 3 methods with a value have it raise the resistance, by 106% to 107%.", "in_r²SCAN": {"guest's_neighbours_within_1.25_times_its_shortest_bonds_A": {"Al": [2.61, 2.61, 2.62, 2.67, 2.67, 2.67, 2.69, 2.7], "Ni": [2.65, 2.65, 2.65, 2.91, 2.91, 2.92]}, "widening_over_the_clean_boundary_A": 0.1, "grains'_slide_from_the_start_A": 0.0, "largest_change_in_a_distance_under_3.5_A_from_the_start_A": 0.03, "guest's_Bader_charge_e": -0.38}, "notes_on_the_results": {"doubts": ["In r²SCAN and PBEsol and LAK this cell or the clean one lacks the second, refined self-consistent run, so their difference is less sure."]}}, {"guests_per_nm2": 3.52, "guests'_spacing_along_their_rows_and_between_those_A": [4.0, 7.0], "doubts": ["Some of these results are doubtful; see the notes after them."], "results": {"r²SCAN": {"specific_resistance_fOhm_m2": 1.55, "conductance_per_fOhm_m2": 0.4044, "perfect_crystal's_ballistic_conductance_per_fOhm_m2": 1.08, "percent_of_channels_reflected": 62.6, "program's_estimate_of_the_k_sum's_error_in_the_conductance_percent": 0.8}, "PBEsol": {"specific_resistance_fOhm_m2": 1.48, "conductance_per_fOhm_m2": 0.4165, "perfect_crystal's_ballistic_conductance_per_fOhm_m2": 1.08, "percent_of_channels_reflected": 61.6, "program's_estimate_of_the_k_sum's_error_in_the_conductance_percent": 0.8}, "LAK": {"specific_resistance_fOhm_m2": 1.63, "conductance_per_fOhm_m2": 0.3913, "perfect_crystal's_ballistic_conductance_per_fOhm_m2": 1.08, "percent_of_channels_reflected": 63.7, "program's_estimate_of_the_k_sum's_error_in_the_conductance_percent": 0.8}}, "clean_boundary's_specific_resistance_fOhm_m2": {"r²SCAN": 0.7, "PBEsol": 0.679, "LAK": 0.718}, "added_resistance_fOhm_m2": {"r²SCAN": 0.848, "PBEsol": 0.799, "LAK": 0.91}, "added_as_percent_of_the_clean": {"r²SCAN": 121, "PBEsol": 118, "LAK": 127}, "agreement": "All 3 methods with a value have it raise the resistance, by 118% to 127%.", "in_r²SCAN": {"guest's_neighbours_within_1.25_times_its_shortest_bonds_A": {"Ni": [2.48, 2.76, 2.76, 2.94, 2.94, 3.18], "Al": [2.65, 2.69, 2.76, 2.76, 2.78, 2.8, 2.81, 2.81]}, "widening_over_the_clean_boundary_A": 0.29, "grains'_slide_from_the_start_A": 0.33, "largest_change_in_a_distance_under_3.5_A_from_the_start_A": 0.92, "guest's_Bader_charge_e": 0.31}, "notes_on_the_results": {"doubts": ["From its start at the searched site the grains slid by 0.3 Å, and neighbours' distances changed by up to 0.9 Å. So the boundary has changed its form, and the added resistance includes that.", "In r²SCAN and PBEsol and LAK this cell or the clean one lacks the second, refined self-consistent run, so their difference is less sure."]}}, {"guests_per_nm2": 7.04, "guests'_spacing_along_their_rows_and_between_those_A": [4.0, 3.5], "doubts": ["Some of these results are doubtful; see the notes after them."], "results": {"r²SCAN": {"specific_resistance_fOhm_m2": 1.87, "conductance_per_fOhm_m2": 0.3572, "perfect_crystal's_ballistic_conductance_per_fOhm_m2": 1.08, "percent_of_channels_reflected": 66.9, "program's_estimate_of_the_k_sum's_error_in_the_conductance_percent": 0.7}, "PBEsol": {"specific_resistance_fOhm_m2": 1.71, "conductance_per_fOhm_m2": 0.3804, "perfect_crystal's_ballistic_conductance_per_fOhm_m2": 1.08, "percent_of_channels_reflected": 64.9, "program's_estimate_of_the_k_sum's_error_in_the_conductance_percent": 0.7}, "LAK": {"specific_resistance_fOhm_m2": 2.02, "conductance_per_fOhm_m2": 0.3389, "perfect_crystal's_ballistic_conductance_per_fOhm_m2": 1.08, "percent_of_channels_reflected": 68.5, "program's_estimate_of_the_k_sum's_error_in_the_conductance_percent": 0.7}}, "clean_boundary's_specific_resistance_fOhm_m2": {"r²SCAN": 0.7, "PBEsol": 0.679, "LAK": 0.718}, "added_resistance_fOhm_m2": {"r²SCAN": 1.17, "PBEsol": 1.03, "LAK": 1.3}, "added_as_percent_of_the_clean": {"r²SCAN": 168, "PBEsol": 151, "LAK": 182}, "agreement": "All 3 methods with a value have it raise the resistance, by 151% to 182%.", "in_r²SCAN": {"guest's_neighbours_within_1.25_times_its_shortest_bonds_A": {"Ni": [2.6, 2.6, 2.6, 3.11, 3.11, 3.11], "Al": [2.74, 2.74, 2.74, 2.82, 2.82, 2.82, 2.86, 2.9]}, "widening_over_the_clean_boundary_A": 0.46, "grains'_slide_from_the_start_A": 0.01, "largest_change_in_a_distance_under_3.5_A_from_the_start_A": 0.82, "guest's_Bader_charge_e": 0.6}, "notes_on_the_results": {"doubts": ["From its start at the searched site the grains slid by 0.0 Å, and neighbours' distances changed by up to 0.8 Å. So the boundary has changed its form, and the added resistance includes that.", "In r²SCAN and PBEsol and LAK this cell or the clean one lacks the second, refined self-consistent run, so their difference is less sure."]}}], "the_boundary": {"about": "In r²SCAN, for the clean boundary in the periodic bicrystal. A bond joins unlike atoms within 3.1 Å. An atom is disturbed if its neighbours lie, as a root mean square, over a tenth of the shortest bond from their places in either grain.", "lattice_constants_A": [2.864, 2.864, 2.864], "energy_J_m2": 0.834, "excess_volume_A3_per_A2": 0.34, "repeat's_area_A2": 14.2, "the_boundary's_plane_is": "a mirror", "disturbed_atoms_per_nm2": 35.2, "net_bonds_missing_per_nm2": 14.1, "shortest_distances_A": {"bicrystal": {"Al–Al": 2.83, "Al–Ni": 2.34, "Ni–Ni": 2.36}, "bulk": {"Al–Al": 2.86, "Al–Ni": 2.48, "Ni–Ni": 2.86}}}, "structure_at_7.04_guests_per_nm2": {"guest's_place_among_the_atoms_between_counted_from_0": 8, "repeat_in_the_plane_A": [[4.05, 0.0, 0.0], [2.025, 3.5074, 0.0]], "lower_crystal": {"fills_the_heights_below_A": 3.833, "vectors_A": [[-2.025, 3.5074, 0.0], [-4.05, 0.0, 0.0], [-2.025, 1.1691, 1.6534]], "atoms_A": [["Ni", 3.04, 1.758, 4.246], ["Al", 3.04, 1.758, 6.727]]}, "atoms_between_A": [["Ni", 3.04, 1.758, 4.261], ["Al", 1.015, 0.588, 5.06], ["Ni", 5.065, 2.927, 5.908], ["Al", 3.04, 1.758, 6.753], ["Ni", 1.015, 0.588, 7.494], ["Al", 5.065, 2.927, 8.423], ["Ni", 3.04, 1.758, 9.279], ["Al", 1.015, 0.588, 9.898], ["Ta", 5.065, 2.927, 11.322], ["Ni", 1.015, 0.588, 12.46], ["Al", 3.04, 1.757, 12.897], ["Al", 5.064, 2.927, 14.179], ["Ni", 1.014, 0.588, 14.987], ["Al", 3.039, 1.757, 15.831], ["Ni", 5.064, 2.927, 16.613], ["Al", 1.014, 0.588, 17.458], ["Ni", 3.039, 1.757, 18.287], ["Al", 5.064, 2.927, 19.11], ["Ni", 1.014, 0.588, 19.939], ["Al", 3.039, 1.758, 20.766], ["Ni", 5.064, 2.927, 21.6], ["Al", 1.014, 0.588, 22.414], ["Ni", 3.039, 1.758, 23.246], ["Al", 5.064, 2.927, 24.072]], "upper_crystal": {"fills_the_heights_above_A": 24.481, "vectors_A": [[2.025, -3.5074, 0.0], [4.05, 0.0, 0.0], [2.025, -1.1691, 1.6534]], "atoms_A": [["Ni", 3.039, 1.758, 18.281], ["Al", 3.039, 1.758, 20.761]]}}, "run_times": ["r²SCAN relaxation between two leads, in our DFT code, 2 runs (40 to 41 atoms): 14 to 469 s each on 16 vCPUs (AMD EPYC, Intel Xeon).", "r²SCAN relaxation of a bicrystal and its third vector, in our DFT code, 2 runs (128 atoms): 12 to 122 s each on 32 vCPUs (AMD EPYC, Intel Xeon).", "r²SCAN relaxation between two leads, in our DFT code, 2 runs (82 to 156 atoms): 59 to 161 s each on 32 vCPUs (AMD EPYC).", "r²SCAN transmission in our DFT code, 2 runs (122 to 236 atoms): 71 to 199 s each on one H100.", "PBEsol transmission in our DFT code, 2 runs (122 to 236 atoms): 86 to 149 s each on one H100.", "LAK transmission in our DFT code, 2 runs (122 to 236 atoms): 149 to 419 s each on one H100.", "r²SCAN transmission in our DFT code, 2 runs (60 to 61 atoms): 159 to 1,359 s each on 16 vCPUs (Intel Xeon, Intel Xeon 6975P-C).", "PBEsol transmission in our DFT code, 2 runs (60 to 61 atoms): 201 to 1,134 s each on 16 vCPUs (Intel Xeon).", "LAK transmission in our DFT code, 2 runs (60 to 61 atoms): 148 to 946 s each on 16 vCPUs (AMD EPYC, Intel Xeon 6975P-C).", "r²SCAN relaxation of a bicrystal and its third vector, in our DFT code, 4 runs (32 to 64 atoms): 16 to 149 s each on 16 vCPUs (AMD EPYC, Intel Xeon)."]}